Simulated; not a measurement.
{"formula": "Ba2LaAlSe5", "space_group": "Cmc2_1", "property": "surface energy and band edges", "of": {"face": "(0 2 1)", "terminations": ["BaSe (out of Ba2Se), with Se at 1.08 Å beneath it as cut", "Ba (out of Ba2Se), with Se at 1.01 Å beneath it as cut"]}, "method": {"name": "r²SCAN+rVV10 on a slab", "program": "dft"}, "notes": ["The cut shares one plane's atoms unevenly between the two sides, and a face that ends in a whole plane can have very different values.", "The cut breaks 11.3 Ba–Se (3.23 to 3.74 Å) and 1.4 La–Se (2.88 Å) bonds per nm², for the two new faces together.", "The slab's two sides differ, so its energy and stress are their means, and any pair of numbers is in the order of the terminations.", "The slab is bare and stoichiometric. A learned potential (PET-OMat) chose its cut.", "The remaining notes are on the crystal's structure and ground state.", "The gap in r²SCAN+rVV10 is typically 20 to 30% too narrow, by our tests."], "caution": "Some of these results are doubtful; see the notes after them.", "structure": {"cell": {"a": 4.285, "b": 18.887, "c": 13.505}, "sites": [["Ba", "4a", 0, 0.117, 0], ["Ba", "4a", 0, 0.1254, 0.3498], ["La", "4a", 0, 0.1996, 0.654], ["Al", "4a", 0, 0.4462, 0.2682], ["Se", "4a", 0, 0.0327, 0.6739], ["Se", "4a", 0, 0.2972, 0.0055], ["Se", "4a", 0, 0.3218, 0.3133], ["Se", "4a", 0, 0.3515, 0.6737], ["Se", "4a", 0, 0.4953, 0.9201]], "relaxed_in": "r²SCAN+rVV10", "starting_structure": "a calculated one from the Alexandria database", "slab": {"atoms": 54, "thickness_A": 23.2, "surface_cell": {"a": 4.29, "b": 16.62, "gamma": 82.6}}}, "values": {"mean_surface_energy_J_per_m2": null, "ionisation_energy_eV": null, "electron_affinity_eV": null}, "ground_state": {"method": "r²SCAN+rVV10", "program": "dft", "energy_above_hull_meV_per_atom": 26, "magnetic_order": "none"}, "notes_on_the_results": {"notes": ["As cut, the slab has an electric field inside, from a polar cut or from charge that passes between its sides, and it wasn't relaxed. Another termination of this face needn't have one. Such a field tilts a slab's levels, and makes its energy depend on its thickness. So its figures are unreliable, and none is given as a value."], "on_the_method": {"known_error": "None applies, since it gives no value."}}, "run_times": {"this_property": ["The learned potential PET-OMat, first guess at the structure, which DFT may not use (18 atoms): 9 s on 4 vCPUs (Intel Xeon).", "The learned potential PET-OMat, screening and relaxations of candidate slabs, 4 runs (at most 128 atoms): from 48 s (1 face) to 3.8 min (13 faces) on 16 vCPUs (Intel Xeon), summing to 8.1 min.", "r²SCAN+rVV10 relaxation in a fixed cell, 6 runs (cell with vacuum): from 49 s (54 atoms, 8 k-points, 4 steps) to 2.7 min (144 atoms, 2 k-points, 12 steps) on 16 vCPUs, summing to 11 min.", "r²SCAN+rVV10 single point, 19 runs: from 24 s (36 atoms, 10 k-points, cell with vacuum) to 19 min (72 atoms, 42 k-points, cell with vacuum) on 16 vCPUs, summing to 56 min.", "r²SCAN+rVV10 single point, 6 runs: from 33 s (36 atoms, 3 k-points, cell with vacuum) to 66 s (18 atoms, 48 k-points) on 4 vCPUs (Intel Xeon), summing to 5.2 min.", "r²SCAN+rVV10 single point with band energies, 3 runs (cell with vacuum): from 2.3 min (54 atoms, 10 k-points, bands at 21 k-points) to 22 min (144 atoms, 4 k-points, bands at 9 k-points) on 16 vCPUs (Intel Xeon), summing to 28 min.", "r²SCAN+rVV10 single point with band energies, 2 runs (18 atoms, 20 k-points, bands at 1 k-point): 32 to 35 s each on 4 vCPUs (Intel Xeon).", "HSE06 single point (18 atoms, 20 k-points): 25 s on 32 vCPUs (Intel Xeon).", "HSE06 single point, 3 runs (cell with vacuum): from 64 s (36 atoms, 3 k-points) to 4.3 min (90 atoms, 1 k-point) on 16 vCPUs (Intel Xeon), summing to 7.5 min.", "Together these used 30 vCPU-hours.", "These runs were for 7 cuts of its faces together."]}}